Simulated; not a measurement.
{"formula": "La2Pd3ZnSn4", "space_group": "P-4m2", "property": "Bader charges", "method": {"name": "r²SCAN, with Bader's analysis of the density", "program": "our DFT code", "known_error": "In our tests on over 100 crystals, our DFT code's and VASP's mean charges of an element differed by 0.01 e in the median, and by about 0.3 e at most, in perchlorates, where our DFT code's match a calculation with all the electrons."}, "notes": ["Sites are numbered by element in the order of the structure's list, and are given only where an element's atoms differ by 0.05 e or more.", "A Bader charge is not an oxidation state: in a salt it's usually smaller, and in an alloy it also counts how the atoms share the space.", "Our own script averages the atoms' charges, and gives any maximum of the density on a bond between two like atoms of a non-metal or metalloid to those atoms.", "Electrons between the atoms, as in an electride, count as an atom's unless the density has a maximum there.", "The values leave out spin–orbit coupling."], "values": {"mean_charges_e": {"La": 1.57, "Pd": -0.99, "Zn": -0.07, "Sn": -0.03}, "charges_of_unlike_sites_e": {"Pd1": -0.87, "Pd2": -1.05, "Sn1": 0.17, "Sn2": 0.17, "Sn3": -0.23}, "mean_basin_volumes_Å3": {"La": 23.8, "Pd": 22.9, "Zn": 17.4, "Sn": 23.5}}, "structure": {"cell": {"a": 4.55, "c": 11.004}, "sites": [["La", "2g", 0, 0.5, 0.2438], ["Pd", "1a", 0, 0, 0], ["Pd", "2g", 0, 0.5, 0.6298], ["Zn", "1b", 0.5, 0.5, 0], ["Sn", "1c", 0.5, 0.5, 0.5], ["Sn", "1d", 0, 0, 0.5], ["Sn", "2g", 0, 0.5, 0.868]], "relaxed_in": "r²SCAN", "starting_structure": "a calculated one from the Alexandria database"}, "ground_state": {"method": "r²SCAN", "program": "our DFT code", "energy_above_hull_meV_per_atom": 7, "magnetic_order": "none"}, "run_times": {"this_property": ["Our DFT code, r²SCAN single point with Bader charges (10 atoms, 384 k-points): 50 s on 4 vCPUs (AMD EPYC)."]}}